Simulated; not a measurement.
{"formula": "La2CuO4", "space_group": "I4/mmm", "property": "electric field gradients and quadrupole couplings", "method": {"name": "r²SCAN", "program": "dft", "known_error": "In our tests on 74 crystals, none a known magnet or with a U, 83 quadrupole couplings lay typically 10% from the measured ones, but small ones can be far off, and in four salts with nearly degenerate d orbitals Fe's Mössbauer splittings were mostly 1.6 to 3 times too large."}, "notes": ["The gradients are for atoms at rest. Vzz is the tensor's principal value of largest size. A coupling is the size of eQVzz/h, for the isotope's tabulated quadrupole moment Q (Stone, IAEA, INDC(NDS)-0833, 2021). A site's number counts its element's sites in the structure's order.", "The gradients are those of the magnetic state, whose order, uneven filling of the orbitals or slight distortion can give a site a gradient or an asymmetry that the structure's symmetry forbids. Where it makes a site's atoms differ, the largest is given. An NQR line leaves out the hyperfine field of that order, which would split it.", "The remaining notes are on the crystal's structure and ground state.", "A measured crystal that otherwise matches it is reported with a distortion to a lower symmetry, which the calculated one lacks.", "r²SCAN can choose the wrong magnetic order, or give one to a crystal that really has none."], "caution": "The crystal's structure or ground state is in some doubt; see the notes after the results.", "values": {"sites": {"La": {"Vzz_1e21_V_per_m2": -18.3, "asymmetry": 0.0, "isotope": "139La", "quadrupole_coupling_size_MHz": 91.3, "highest_NQR_line_MHz": 19.6}, "Cu": {"Vzz_1e21_V_per_m2": -8.97, "asymmetry": 0.0, "Vzz_axis": "along c", "isotope": "63Cu", "quadrupole_coupling_size_MHz": 47.7, "highest_NQR_line_MHz": 23.9}, "O1": {"Vzz_1e21_V_per_m2": 7.75, "asymmetry": 0.47, "isotope": "17O", "quadrupole_coupling_size_MHz": 4.8, "highest_NQR_line_MHz": 1.38}, "O2": {"Vzz_1e21_V_per_m2": -2.52, "asymmetry": 0.0, "isotope": "17O", "quadrupole_coupling_size_MHz": 1.56, "highest_NQR_line_MHz": 0.468}}}, "structure": {"cell": {"a": 3.778, "c": 13.206}, "sites": [["La", "4e", 0, 0, 0.3613], ["Cu", "2a", 0, 0, 0], ["O", "4c", 0, 0.5, 0], ["O", "4e", 0, 0, 0.1849]], "relaxed_in": "r²SCAN", "starting_structure": "a calculated one from the Materials Project"}, "ground_state": {"method": "r²SCAN", "program": "dft", "energy_above_hull_meV_per_atom": 29, "magnetic_order": "antiferromagnetic"}, "notes_on_the_results": {"notes": ["By Löwdin's projections, Cu's d orbitals hold 9.32 electrons, and dxy + dx²−y² − (dxz + dyz)/2 − dz² is −0.52, with z along the axis of Vzz. These counts move charge from anions to cations, so they compare only between sites with like neighbours, and to about 0.03 electron. A positive imbalance makes Vzz more positive, but uneven p orbitals, which aren't counted, often outweigh it.", "The remaining notes are on the crystal's structure and ground state.", "The crystal lies 29 meV per atom above another structure of this formula, one from the Materials Project in space group I4/mmm too but with its atoms arranged differently.", "Without a U, the gap in r²SCAN of a compound with moments on an open d shell can be several times too narrow."]}, "run_times": {"this_property": ["r²SCAN single point with electric field gradients (14 atoms, 200 k-points, spin-polarised): 11 s on 16 vCPUs (Intel Xeon).", "r²SCAN single point (14 atoms, 200 k-points, spin-polarised): 8 s on 16 vCPUs (AMD EPYC).", "Together these used 5.1 vCPU-minutes."]}}